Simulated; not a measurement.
{"formula": "Al2SiO4(OH)2", "space_group": "Pnma", "property": "relaxed structure and ground state", "method": {"name": "optB86b-vdW", "program": "VASP 6.6.1", "in_general": "The crystal is relaxed with density functional theory in VASP, a plane-wave PAW code, using optB86b-vdW, a nonlocal van der Waals functional, with spin. DFT starts from a learned potential's guess (PET-MAD or PET-OMat) where that lies near the starting structure, and from the starting structure too where the guess goes far. A few collinear magnetic orders are tried wherever a moment survives, and the relaxation keeps the starting symmetry unless such an order lowers it. All this is at 0 K, for perfectly ordered crystals, without zero-point energy, spin–orbit coupling or a Hubbard U. VASP gives the energies, forces and stresses, and our own optimiser moves the atoms and the cell, with the stress corrected for the finite cutoff.", "caveats": ["The real crystal has each H in one of two places at random. This is an ordered model of it."]}, "values": {"volume_Å3_per_atom": 8.22, "density_g_per_cm3": 3.31, "formation_energy_eV_per_atom": -2.537, "band_gap_eV": 5.38, "least_direct_gap_eV": 5.38, "magnetic_order": "none"}, "structure": {"cell": {"a": 9.011, "b": 8.569, "c": 4.685}, "sites": [["Al", "8d", 0.13, 0.0804, 0.0957], ["H", "8d", 0.2216, 0.1367, 0.5561], ["Si", "4c", 0.4391, 0.25, 0.899], ["O", "4c", 0.0292, 0.25, 0.2929], ["O", "4c", 0.2536, 0.25, 0.9287], ["O", "8d", 0.0071, 0.5942, 0.2142], ["O", "8d", 0.2478, 0.5638, 0.9078]], "relaxed_in": "optB86b-vdW", "starting_structure": "a calculated one from the Open Quantum Materials Database", "before_relaxation": {"space_group": "Pnma", "cell": {"a": 8.948, "b": 8.479, "c": 4.662}, "sites": [["Al", "8d", 0.1298, 0.0802, 0.0974], ["H", "8d", 0.2211, 0.1383, 0.5615], ["Si", "4c", 0.4392, 0.25, 0.9004], ["O", "4c", 0.0276, 0.25, 0.2897], ["O", "4c", 0.2531, 0.25, 0.9283], ["O", "8d", 0.0061, 0.5933, 0.2162], ["O", "8d", 0.2482, 0.5652, 0.9115]]}}, "notes_on_the_results": {"notes": ["Relaxed Al₂SiO₄(OH)₂: space group Pnma, 44 atoms in the primitive cell, 8.22 Å³ per atom, 3.31 g/cm³", "Neighbours: Al has 6 O at 1.84 to 1.99 Å [AlO₆ octahedron, angles 84 to 100°]. H has 1 O at 0.97 Å, and faces 1 O at 2.02 Å (O–H···O 152°). Si has 4 O (3 at 1.66 and 1 at 1.68 Å) [SiO₄ tetrahedron, angles 107 to 115°]. O1, O2 and O3 have 1 Si at 1.66 to 1.68 Å and 2 Al at 1.91 to 1.99 Å. O4 has 1 H at 0.97 Å and 2 Al at 1.84 and 1.85 Å (Al–O–Al 141°). The shortest Al–Al distance is 2.86 Å and Al–Si 3.23 Å.", "Formation energy: −2.537 eV per atom, from fcc Al (space group Fm-3m), H₂ molecules, Si (space group Fd-3m) and O₂ molecules.", "Magnetism: no moments survive from a start with parallel spins.", "Band gap (optB86b-vdW): 5.38 eV, direct, at Γ."]}, "run_times": {"this_calculation": ["The learned potential PET-MAD, first guess at the structure, which DFT may not use (44 atoms): 22 s on 4 vCPUs (AMD EPYC).", "VASP, optB86b-vdW single point, 2 runs (44 atoms): 96 s (16 k-points, spin-polarised, light settings) and 3.2 min (60 k-points) on 32 vCPUs (AMD EPYC).", "The learned potential PET-OMat, finite-difference Hessian to precondition DFT's relaxation (44 atoms): 13 s on 4 vCPUs (Intel Xeon).", "VASP, optB86b-vdW relaxation (44 atoms, 16 k-points, 4 steps): 4.6 min on 32 vCPUs (AMD EPYC).", "VASP, optB86b-vdW single point with band energies (44 atoms, 24 k-points, bands at 62 k-points): 5.6 min on 32 vCPUs (AMD EPYC).", "Together these used 8.1 vCPU-hours."]}}